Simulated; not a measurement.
{"formula": "Ti2V4C3S3", "space_group": "C2/c", "property": "orbital make-up of the electronic states", "method": {"name": "r²SCAN, with Löwdin's projections of the states", "program": "our DFT code", "known_error": "In our tests on 61 crystals, our DFT code and VASP agreed within 0.05 eV on a centre and 1 point on a share nine times in ten, but another choice of orbitals often changes a share by 10 to 60% of itself, and typically moves a centre by 0.1 eV, or by 0.3 for an early metal's d and 0.7 for a metal's p."}, "notes": ["Our DFT code projects the states on free atoms' orbitals, made orthogonal by Löwdin's method, and our own script averages over energy, so counts and shares are approximate.", "A shell's centre is the mean energy of the middle 80% of its filled states, over all its element's atoms, and its marks are the means around their 10% and 90% points. Its count includes its share of the bonds, so a formally empty shell has one too.", "Energies are from the Fermi level, and states are counted down to −17 eV. A shell may have gaps between its marks, so its centre is a mean and needn't be a level. Weight in a distant band can pull a mark far out, and the centre too.", "Densities of states are of both spins, and are converged to about 5%, except beside narrow peaks and in dips. Those at the Fermi level are averaged over about 0.1 eV, so beside a steep edge they take in its tail.", "The rest of the states lies in shells that aren't named, such as most elements' outer s, or in no orbital, as between the atoms. Most metals' empty p shells aren't projected on, so their neighbours' counts and shares take in part of that weight."], "caution": "The crystal's structure or ground state is in some doubt; see the notes after the results.", "structure": {"cell": {"a": 9.486, "b": 5.481, "c": 11.255, "beta": 106.27}, "sites": [["Ti", "8f", 0.0503, 0.0833, 0.8991], ["V", "8f", 0.1145, 0.4185, 0.0922], ["V", "8f", 0.2183, 0.4159, 0.4077], ["C", "4c", 0.25, 0.25, 0], ["C", "8f", 0.0831, 0.2503, 0.5], ["S", "4e", 0, 0.5737, 0.25], ["S", "8f", 0.1715, 0.0886, 0.2497]], "relaxed_in": "r²SCAN", "starting_structure": "a calculated one from the Open Quantum Materials Database"}, "values": {"filled_shells": {"Ti 3d": {"electrons_per_atom": 2.9, "centre_eV": -3.6, "lower_mark_eV": -8.8, "upper_mark_eV": -0.7}, "V 3d": {"electrons_per_atom": 3.9, "centre_eV": -2.98, "lower_mark_eV": -7.3, "upper_mark_eV": -0.4}, "C 2p": {"electrons_per_atom": 3.4, "centre_eV": -4.27, "lower_mark_eV": -6.2, "upper_mark_eV": -3.0}, "S 3p": {"electrons_per_atom": 4.6, "centre_eV": -5.33, "lower_mark_eV": -7.3, "upper_mark_eV": -2.8}}, "states_at_the_fermi_level_per_eV_per_atom": 0.42, "mean_states_per_eV_per_atom_in_ranges_from_the_fermi_level": {"−1.5 to 0 eV": 0.39, "−0.3 to 0 eV": 0.42, "0 to 0.3 eV": 0.49, "0 to 1.5 eV": 0.86}, "shares_at_the_fermi_level_percent": {"V 3d": 72, "Ti 3d": 16, "S 3p": 6, "C 2p": 4, "the rest": 3}, "states_at_the_fermi_level_per_eV_per_atom_of_its_element": {"Ti 3d": 0.39, "V 3d": 0.9, "C 2p": 0.065, "S 3p": 0.1}}, "ground_state": {"method": "r²SCAN", "program": "our DFT code", "energy_above_hull_meV_per_atom": 68, "magnetic_order": "antiferromagnetic", "kind_of_order_is_decided_in_this_method": false}, "notes_on_the_results": {"notes": ["Within 1.5 eV of the Fermi level the density of states, per eV and atom and averaged over about 0.1 eV, is highest (1.24) at the upper end of that range. Within 1.5 eV of the Fermi level it is lowest (0.24) at −0.90 eV.", "The remaining notes are on the crystal's structure and ground state.", "The magnetic order is undecided, since the lowest states are too close to rank with confidence. Only some starts reach its moments, and DFT often gives such a metal moments that the real one lacks, so this one's may not be real."]}, "run_times": {"this_property": ["Our DFT code, r²SCAN single point with density of states (24 atoms, 256 k-points, 1,176-point k-mesh for the density of states, spin-polarised): 15 min on 16 vCPUs (Intel Xeon)."]}}